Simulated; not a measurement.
{"formula": "La3Ir2Zn3", "space_group": "Cmcm", "property": "relaxed structure and formation energy", "method": {"name": "r²SCAN", "program": "our DFT code", "known_error": "On alloys and other crystals with few anions or none in our tests, it missed measured formation enthalpies by 0.05 eV per atom and volumes by 1.5% on average. Its competing phases and elements may have used any of our builds. Put on one zero, their energies agreed within 0.13 meV per atom in nine of ten, but about one magnetic run in fifty ended in another state."}, "notes": ["A learned potential took the relaxation's first steps, and DFT finished it. No distortion of lower symmetry was looked for, except any that an order of spins or orbitals brings, so the crystal may be unstable against one.", "The values with spin–orbit coupling rest on a further run, with no atom moved. All the others leave it out. In our tests on six compounds, our DFT code and VASP differed by 0.01 eV per atom on average in the coupling's effect on the formation energy.", "The hull is built from a list of measured and predicted phases of these elements, in the same method. Most of those were relaxed by a learned potential and then loosely by DFT, which in a few left the potential's cell as it was.", "In our tests the cohesive energies of 22 transition metals missed by 0.4 eV per atom on average, and a compound carries its elements' errors in proportion.", "The states at the Fermi level are averaged over about 0.1 eV.", "A label such as La1 counts that element's sites, in the structure's order.", "The formation energy is relative to double hcp La, fcc Ir and hcp Zn.", "Our list of phases has no other structure of this formula, so none was compared."], "structure": {"cell": {"a": 4.126, "b": 10.692, "c": 16.467}, "sites": [["La", "4c", 0, 0.1621, 0.25], ["La", "8f", 0, 0.4371, 0.1028], ["Ir", "8f", 0, 0.2695, 0.6167], ["Zn", "4c", 0, 0.8662, 0.25], ["Zn", "8f", 0, 0.161, 0.0327]], "relaxed_in": "r²SCAN", "before_relaxation": {"source": "a calculated one from the Alexandria database", "space_group": "Cmcm", "cell": {"a": 4.15, "b": 10.697, "c": 16.591}, "sites": [["La", "4c", 0, 0.1618, 0.25], ["La", "8f", 0, 0.435, 0.103], ["Ir", "8f", 0, 0.2706, 0.6176], ["Zn", "4c", 0, 0.8681, 0.25], ["Zn", "8f", 0, 0.156, 0.0327]]}}, "values": {"formation_energy_eV_per_atom": -0.587, "energy_above_hull_meV_per_atom": 25, "cohesive_energy_eV_per_atom": 4.39, "band_gap_eV": 0.0, "states_at_fermi_level_per_eV_per_atom": 0.7, "unenhanced_sommerfeld_coefficient_mJ_per_K2_per_mol_of_atoms": 1.64, "density_g_per_cm3": 9.12, "volume_Å3_per_atom": 22.7, "magnetic_order": "none", "formation_energy_with_spin_orbit_eV_per_atom": -0.576, "band_gap_with_spin_orbit_eV": 0.0, "states_at_fermi_level_with_spin_orbit_per_eV_per_atom": 0.69, "dimensions_of_bonding": 3, "is_polar": false, "nearest_neighbours_Å": {"Ir–Zn": 2.59, "La–Zn": 3.0, "La–Ir": 3.03}, "neighbours": {"La1": "5 Zn (2 at 3.00, 1 at 3.16 and 2 at 3.58 Å), 4 Ir at 3.10 Å and 6 La (2 at 3.81 and 4 at 3.99 Å)", "La2": "3 Ir (2 at 3.03 and 1 at 3.15 Å), 7 Zn at 3.17 to 3.36 Å and 4 La (1 at 3.64, 1 at 3.81 and 2 at 3.99 Å)", "Ir": "4 Zn (2 at 2.59, 1 at 2.63 and 1 at 2.72 Å) and 5 La (2 at 3.03, 2 at 3.10 and 1 at 3.15 Å)", "Zn1": "2 Ir at 2.63 Å (113° apart) and 7 La (2 at 3.00, 1 at 3.16 and 4 at 3.27 Å)", "Zn2": "3 Ir (2 at 2.59 and 1 at 2.72 Å), 2 Zn at 3.01 Å and 6 La at 3.17 to 3.58 Å"}, "lowest_mixture_of_other_formulas": [{"formula": "LaIrZn", "space_group": "Pnma", "share_of_atoms": 0.589, "formation_energy_eV_per_atom": -0.681, "structure_is_by_analogy": true}, {"formula": "LaZn2", "space_group": "Imma", "share_of_atoms": 0.268, "formation_energy_eV_per_atom": -0.4, "structure_is_from": "the Materials Project"}, {"formula": "La5Ir3", "space_group": "P4/ncc", "share_of_atoms": 0.143, "formation_energy_eV_per_atom": -0.729, "structure_is_from": "the Materials Project"}], "energy_above_that_mixture_meV_per_atom": 25}, "notes_on_the_results": {"notes": ["No lower state came from starting with parallel or opposed spins."]}, "run_times": {"relaxation_and_ground_state": ["The learned potential PET-MAD, first guess at the structure, which DFT may not use (16 atoms): 15 s on 4 vCPUs (AMD EPYC).", "Our DFT code, r²SCAN single point, 2 runs (16 atoms): 24 s (120 k-points, light settings) and 42 s (40 k-points, spin-polarised) on 4 vCPUs (AMD EPYC).", "Our DFT code, r²SCAN single point, 10 runs: from 10 s (16 atoms, 180 k-points, light settings) to 59 s (32 atoms, 90 k-points, spin-polarised, light settings) on 16 vCPUs (AMD EPYC), summing to 4.0 min.", "Our DFT code, r²SCAN relaxation (16 atoms, 120 k-points, 6 steps): 27 s on 16 vCPUs (AMD EPYC).", "Our DFT code, r²SCAN single point with band energies (16 atoms, 120 k-points, bands at 130 k-points): 28 s on 16 vCPUs (AMD EPYC).", "Our DFT code, r²SCAN single point with density of states (16 atoms, 54 k-points, 432-point k-mesh for the density of states): 21 s on 16 vCPUs (AMD EPYC).", "Our DFT code, r²SCAN+SOC single point with density of states (16 atoms, 54 k-points, 432-point k-mesh for the density of states): 82 s on 16 vCPUs (AMD EPYC).", "Together these used 1.8 vCPU-hours."]}}